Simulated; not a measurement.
{"formula": "GeSb2Se4", "space_group": "R3m", "property": "Seebeck coefficient against doping and temperature", "of": {"carriers": "electrons"}, "method": {"name": "Boltzmann equation at a constant relaxation time, on HSE06's bands with spin–orbit coupling, as our own script fitted them to its levels and r²SCAN's", "program": "The DFT code and BoltzTraP2 26.3.1", "known_error": "In our tests on five undoped semimetals at 300 K, it had the wrong sign in two, and missed the measured coefficients by 8 to 79 μV/K, while it gave another, Fe₂VAl, a false gap of about 1 eV. In later tests with the DFT code on ScAs and WSi₂, whose bands overlap by over 1 eV, it had the right signs, and missed their small coefficients by up to 7 μV/K. In our tests on 16 doped crystals with gaps under 1 eV in r²SCAN, it missed 66 measured coefficients by 20 μV/K in the median, and nine in ten by under 70."}, "notes": ["BoltzTraP2 interpolated the bands from 463 k-points that symmetry leaves distinct, and misses further points near the edges by about 1 meV.", "Each mass is that of one parabolic band with as many electrons and the same conductivity or Seebeck coefficient. Those are of the electrons alone, and count the undoped crystal's own among them.", "The values without an axis are for grains of all orientations side by side.", "While one sign of carrier conducts, the coefficient depends on how the relaxation time changes with energy, and not on its length. The second set of values has scattering in proportion to the density of states, which in doped crystals missed measurements by more, nearly always falling short, and sometimes had the wrong sign.", "Doping only moves the Fermi level in the static crystal's bands, which is crude at 10²¹ per cm³. Phonon drag and polarons are left out, and whether the crystal can be so doped or so heated isn't calculated.", "The remaining notes are on the crystal's structure and ground state.", "With spin–orbit coupling a gap in r²SCAN+rVV10 is usually too narrow, so it needn't be nearer the real one than the gap without."], "caution": "Some of these results are doubtful; see the notes after them.", "structure": {"cell": {"a": 3.984, "c": 39.616}, "sites": [["Ge", "3a", 0, 0, 0], ["Sb", "3a", 0, 0, 0.1416], ["Sb", "3a", 0, 0, 0.5708], ["Se", "3a", 0, 0, 0.2777], ["Se", "3a", 0, 0, 0.4358], ["Se", "3a", 0, 0, 0.6987], ["Se", "3a", 0, 0, 0.8572]], "relaxed_in": "r²SCAN+rVV10", "starting_structure": "a calculated one, made by putting other elements into a structure from the Materials Project or the Crystallography Open Database and relaxing it with the learned potential PET-OMat"}, "values": {"net_doping_per_cm3": [1e+18, 1e+19, 1e+20, 1e+21], "seebeck_coefficient_microvolt_per_K": {"300 K": [-86, -106, -61, null], "600 K": [16, -94, -135, -64], "900 K": [-3, -48, -178, -91]}, "seebeck_coefficient_with_scattering_by_density_of_states_microvolt_per_K": {"300 K": [-104, -51, -19, null], "600 K": [-40, -59, -21, -9], "900 K": [-28, -36, -37, -13]}, "seebeck_coefficient_by_axis_microvolt_per_K": {"a": {"300 K": [-93, -110, -60, null], "600 K": [0, -106, -125, -65], "900 K": [-16, -59, -168, -92]}, "c": {"300 K": [-46, -74, -91, null], "600 K": [111, -11, -228, -64], "900 K": [65, 12, -241, -89]}}, "conductivity_over_relaxation_time_1e18_per_ohm_m_s": {"300 K": [0.37, 1.5, 7.8, null], "600 K": [1.5, 1.7, 7.9, 64], "900 K": [3.5, 3.5, 8.1, 59]}, "conductivity_over_relaxation_time_by_axis_1e18_per_ohm_m_s": {"a": {"300 K": [0.46, 1.9, 11, null], "600 K": [1.9, 2.3, 11, 74], "900 K": [4.4, 4.5, 10, 69]}, "c": {"300 K": [0.17, 0.57, 1.0, null], "600 K": [0.67, 0.64, 2.2, 45], "900 K": [1.7, 1.6, 3.2, 40]}}, "undoped_seebeck_coefficient_microvolt_per_K": {"300 K": 30, "600 K": 32, "900 K": 2}, "undoped_seebeck_coefficient_with_scattering_by_density_of_states_microvolt_per_K": {"300 K": -40, "600 K": -35, "900 K": -27}, "undoped_seebeck_coefficient_by_axis_microvolt_per_K": {"a": {"300 K": 22, "600 K": 15, "900 K": -12}, "c": {"300 K": 73, "600 K": 124, "900 K": 71}}, "undoped_conductivity_over_relaxation_time_1e18_per_ohm_m_s": {"300 K": 0.32, "600 K": 1.5, "900 K": 3.5}, "undoped_conductivity_over_relaxation_time_by_axis_1e18_per_ohm_m_s": {"a": {"300 K": 0.41, "600 K": 1.9, "900 K": 4.4}, "c": {"300 K": 0.16, "600 K": 0.69, "900 K": 1.7}}, "undoped_carriers_of_each_sign_per_cm3": {"300 K": 8.2e+17, "600 K": 6.3e+18, "900 K": 2e+19}, "fermi_level_above_the_conduction_band_bottom_eV": {"300 K": [-0.02, 0.05, 0.22, null], "600 K": [-0.02, 0.02, 0.19, 0.49], "900 K": [-0.01, 0.01, 0.15, 0.47]}, "conductivity_mass_in_electron_masses": {"300 K": [0.15, 0.19, 0.36, null], "600 K": [0.24, 0.26, 0.36, 0.44], "900 K": [0.32, 0.32, 0.37, 0.47]}, "seebeck_mass_in_electron_masses": {"300 K": [0.18, 0.18, 0.45, null], "600 K": [0.26, 0.28, 0.57, 1.1], "900 K": [0.47, 0.49, 0.69, 1.1]}, "highest_power_factor_over_relaxation_time_1e10_W_per_m_K2_s": {"300 K": 11, "600 K": 32, "900 K": 54}, "doping_at_that_power_factor_per_cm3": {"300 K": 4e+20, "600 K": 5e+20, "900 K": 6e+20}, "seebeck_coefficient_at_that_power_factor_microvolt_per_K": {"300 K": -63, "600 K": -96, "900 K": -119}, "with_a_coefficient_of_at_least_100_microvolt_per_K": {"highest_power_factor_over_relaxation_time_1e10_W_per_m_K2_s": {"300 K": 1.6, "600 K": 32}, "doping_at_that_power_factor_per_cm3": {"300 K": 7e+18, "600 K": 4e+20}, "seebeck_coefficient_at_that_power_factor_microvolt_per_K": {"300 K": -119, "600 K": -101}}, "gap_of_these_bands_eV": 0.08}, "ground_state": {"method": "r²SCAN+rVV10", "program": "dft", "energy_above_hull_meV_per_atom": 45, "magnetic_order": "none"}, "notes_on_the_results": {"notes": ["The bands are r²SCAN's, corrected by a fit to HSE06's own levels at 35 k-points. Near the edges the fit misses a point that is left out of it by about 4 meV, on average.", "The bands have a gap of 0.08 eV, against a gap of 0.02 eV in r²SCAN with spin–orbit coupling. A narrow gap or an overlap can change much with the method, and these results with it. HSE06 was made self-consistent on a thin k-mesh, which can widen a narrow gap by about 0.05 eV.", "Within 0.3 eV of their bottom, the conduction bands have minima at a point near k = (0.01, 0.03, 1.45) (one valley, with one spin) and at a point near k = (0, 0.37, 1.27) (6 valleys, with one spin, 0.28 eV higher). Here k is in the reciprocal axes of the conventional cell. Valleys with a barrier of under 15 meV between them count as one. Where the coupling parts the spins, a valley that is named for a point may lie beside it.", "The undoped crystal's own electrons and holes change the coefficient by 10 μV/K or more up to 10¹⁸ per cm³ at 300 K, up to 10¹⁹ at 600 K and up to 10²⁰ at 900 K, and the second set's often at heavier doping and lower temperature too. Those values, of which some even have their sign reversed, hang on the gap, and on giving electrons and holes the same relaxation time.", "The undoped values hang on the gap, and the coefficient above all on the assumption that electrons and holes have the same relaxation time. At 300, 600 and 900 K the two sets disagree even in its sign, so the bands alone don't settle it.", "A null Seebeck coefficient at one doping is where the Fermi level would lie over 0.5 eV beyond the gap, which wasn't calculated.", "The highest power factor is sought among the dopings of 10¹⁷ to 10²¹ per cm³ that give the coefficient the carriers' own sign, and leave the Fermi level within 0.5 eV of the gap. At 300 and 600 K its coefficient is under 100 μV/K in size, so the carriers' own conduction of heat would leave a poor thermoelectric.", "The remaining notes are on the crystal's structure and ground state.", "Another structure of this formula, one from OQMD in space group R-3m, lies 15 meV per atom below the crystal.", "In r²SCAN+rVV10, a gap as narrow as this crystal's is often half the real one, or less."]}, "run_times": {"this_property": ["r²SCAN single point, 2 runs (7 atoms): 9 s (64 k-points) and 15 s (256 k-points) on 4 vCPUs (AMD EPYC).", "r²SCAN single point with band energies, 6 runs (7 atoms, 128 k-points): from 12 s (bands at 15 k-points) to 25 s (bands at 89 k-points) on 4 vCPUs (AMD EPYC), summing to 1.7 min.", "r²SCAN+SOC single point with band energies, 6 runs (7 atoms, 121 k-points): from 13 s (bands at 30 k-points) to 39 s (bands at 119 k-points) on 16 vCPUs (AMD EPYC), summing to 3.0 min.", "r²SCAN+SOC single point with band energies (7 atoms, 121 k-points, bands at 5 k-points): 28 s on 4 vCPUs (AMD EPYC).", "Gaussian-process model of a hybrid's correction to the bands, 3 runs: 2 s each on 4 vCPUs (Intel Xeon), summing to 6 s.", "HSE06+SOC single point with band energies, 2 runs (7 atoms, 25 k-points, light settings): 96 s (bands at 12 k-points) and 2.8 min (bands at 18 k-points) on 16 vCPUs (AMD EPYC).", "BoltzTraP2, band interpolation and Boltzmann transport (7 atoms, 12 bands, 463 irreducible k-points): 17 s on 4 vCPUs (Intel Xeon).", "BoltzTraP2, band interpolation and search for valleys (7 atoms, 12 bands, 463 irreducible k-points): 16 s on 4 vCPUs (Intel Xeon).", "Together these used 2.2 vCPU-hours."]}}